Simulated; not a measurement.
{"formula": "GdFeO3", "space_group": "Pnma", "property": "the elastic constants, and the bulk, shear and Young's moduli, in a hybrid", "method": {"name": "small strains in a hybrid, starting from the crystal as relaxed in B3LYP", "program": "dft", "run_in": "B3LYP", "as_run": ["The DFT code strained the relaxed crystal in B3LYP. Its stresses aren't corrected for its coarse k-mesh, since we make no such correction for a magnetic insulator."], "in_general": "The crystal is strained slightly along each independent direction, in the hybrid that relaxed it and its own magnetic order. Each cell's atoms are relaxed on a coarse k-mesh, and r²SCAN's change of stress on a fine one corrects for that, except in a magnetic or correlated insulator, or where a strain nearly closes r²SCAN's gap. The moduli are Hill's means at 0 K. The DFT code relaxes the crystal and each strained cell's atoms, and gives the stresses. Our own scripts combine them and fit the constants."}, "notes": ["The DFT code strained the relaxed crystal in B3LYP. Its stresses aren't corrected for its coarse k-mesh, since we make no such correction for a magnetic insulator."], "structure": {"cell": {"a": 5.665, "b": 7.738, "c": 5.389}, "sites": [["Gd", "4c", 0.0642, 0.25, 0.4834], ["Fe", "4a", 0, 0, 0], ["O", "4c", 0.464, 0.25, 0.605], ["O", "8d", 0.1984, 0.5546, 0.6976]], "relaxed_in": "B3LYP", "starting_structure": "a measured one from the Crystallography Open Database"}, "values": {"bulk_modulus_in_GPa": 180, "shear_modulus_in_GPa": 83, "Young's_modulus_in_GPa": 216}, "notes_on_the_results": {"notes": ["Elastic constants in GPa (atoms relaxed under strains of about 1%, x along a and y in the plane of a and b): C₁₁ = 284, C₁₂ = 137, C₁₃ = 129, C₂₂ = 261, C₂₃ = 123, C₃₃ = 296, C₄₄ = 88.4, C₅₅ = 72.0, C₆₆ = 112.", "A polycrystal, by Hill's mean: bulk modulus 180 GPa, shear modulus 83.3 GPa, Young's modulus 216 GPa, Poisson's ratio 0.30."]}, "run_times": {"this_calculation": ["B3LYP relaxation in a fixed cell for the elastic constants, 7 runs (20 atoms, 24 k-points, spin-polarised): from 11 min (4 steps) to 22 min (7 steps) on 16 vCPUs, summing to 1.9 h."]}}